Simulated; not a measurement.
{"formula": "Hf2Zn", "space_group": "I4/mmm", "property": "orbital make-up of the electronic states", "method": {"name": "r²SCAN, with Löwdin's projections of the states", "program": "our DFT code", "known_error": "In our tests on 61 crystals, our DFT code and VASP agreed within 0.05 eV on a centre and 1 point on a share nine times in ten, but another choice of orbitals often changes a share by 10 to 60% of itself, and typically moves a centre by 0.1 eV, or by 0.3 for an early metal's d and 0.7 for a metal's p."}, "notes": ["Our DFT code projects the states on free atoms' orbitals, made orthogonal by Löwdin's method, and our own script averages over energy, so counts and shares are approximate.", "A shell's centre is the mean energy of the middle 80% of its filled states, over all its element's atoms, and its marks are the means around their 10% and 90% points. Its count includes its share of the bonds, so a formally empty shell has one too.", "In our tests against measurement (in arXiv:1505.05245 and arXiv:2007.11150), r²SCAN put the d states of Zn and Cd 1.6 to 3.2 eV too high.", "Energies are from the Fermi level, and states are counted down to −17 eV. A shell may have gaps between its marks, so its centre is a mean and needn't be a level. Weight in a distant band can pull a mark far out, and the centre too.", "Densities of states are of both spins, and are converged to about 5%, except beside narrow peaks and in dips. Those at the Fermi level are averaged over about 0.1 eV, so beside a steep edge they take in its tail.", "The rest of the states lies in shells that aren't named, such as most elements' outer s, or in no orbital, as between the atoms. Most metals' empty p shells aren't projected on, so their neighbours' counts and shares take in part of that weight.", "These states are calculated without spin–orbit coupling, which would split Hf 5d."], "values": {"filled_shells": {"Hf 5d": {"electrons_per_atom": 3.2, "centre_eV": -1.83, "lower_mark_eV": -4.5, "upper_mark_eV": -0.5}, "Zn 3d": {"electrons_per_atom": 9.9, "centre_eV": -7.42, "lower_mark_eV": -7.6, "upper_mark_eV": -7.3}}, "states_at_the_fermi_level_per_eV_per_atom": 0.67, "mean_states_per_eV_per_atom_in_ranges_from_the_fermi_level": {"−1.5 to 0 eV": 0.82, "−0.3 to 0 eV": 0.58, "0 to 0.3 eV": 0.73, "0 to 1.5 eV": 0.63}, "shares_at_the_fermi_level_percent": {"Hf 5d": 74, "Zn 3d": 1, "the rest": 25}, "states_at_the_fermi_level_per_eV_per_atom_of_its_element": {"Hf 5d": 0.75, "Zn 3d": 0.015}}, "structure": {"cell": {"a": 3.234, "c": 11.2}, "sites": [["Hf", "4e", 0, 0, 0.3416], ["Zn", "2a", 0, 0, 0]], "relaxed_in": "r²SCAN", "starting_structure": "a calculated one from the Materials Project"}, "ground_state": {"method": "r²SCAN", "program": "our DFT code", "energy_above_hull_meV_per_atom": 0, "magnetic_order": "none"}, "notes_on_the_results": {"notes": ["Within 1.5 eV of the Fermi level the density of states, per eV and atom and averaged over about 0.1 eV, is highest (1.62) at the upper end of that range. Within 1.5 eV of the Fermi level it is lowest (0.36) at +0.90 eV."]}, "run_times": {"this_property": ["Our DFT code, r²SCAN single point with density of states (3 atoms, 11×11×11 k-mesh, 21×21×21 k-mesh for the density of states): 15 s on 4 vCPUs (AMD EPYC)."]}}